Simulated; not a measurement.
{"formula": "ZnPaF6", "space_group": "Fm-3m", "property": "Bader charges", "method": {"name": "r²SCAN, with Bader's analysis of the density", "program": "our DFT code", "known_error": "In our tests on over 100 crystals, our DFT code's and VASP's mean charges of an element differed by 0.01 e in the median, and by about 0.3 e at most, in perchlorates, where our DFT code's match a calculation with all the electrons."}, "notes": ["A Bader charge is not an oxidation state: in a salt it's usually smaller, and in an alloy it also counts how the atoms share the space.", "Our own script averages the atoms' charges, and gives any maximum of the density on a bond between two like atoms of a non-metal or metalloid to those atoms.", "The values leave out spin–orbit coupling.", "The remaining notes are on the crystal's structure and ground state.", "Few compounds of Pa have been made, so a missing competing phase is likelier than usual.", "A partly filled 5f shell has several states in r²SCAN, and a calculation can end in one that is up to 0.1 eV per atom above the lowest, with another gap and another ranking of the magnetic orders.", "r²SCAN puts the filled 5f levels of protactinium too high and the empty ones too low, so the real gap may be much wider than r²SCAN's, as it was by 1.5 to 2 eV in our tests of three dioxides.", "With spin–orbit coupling a gap in r²SCAN is usually too narrow, so it needn't be nearer the real one than the gap without.", "r²SCAN can choose the wrong magnetic order, or give one to a crystal that really has none."], "caution": "The crystal's structure or ground state is in some doubt; see the notes after the results.", "structure": {"cell": {"a": 8.436}, "sites": [["Zn", "4a", 0, 0, 0], ["Pa", "4b", 0.5, 0.5, 0.5], ["F", "24e", 0.2393, 0, 0]], "relaxed_in": "r²SCAN", "starting_structure": "a calculated one from the Alexandria database"}, "values": {"mean_charges_e": {"Zn": 1.57, "Pa": 2.94, "F": -0.75}, "mean_basin_volumes_Å3": {"Zn": 8.5, "Pa": 18.4, "F": 16.9}}, "ground_state": {"method": "r²SCAN", "program": "our DFT code", "energy_above_hull_meV_per_atom": 54, "magnetic_order": "ferromagnetic", "kind_of_order_is_decided_in_this_method": false}, "notes_on_the_results": {"notes": ["The basins leave out 14% of the cell, where the density is under 0.001 electrons per bohr³.", "The remaining notes are on the crystal's structure and ground state.", "The ground state's moments on protactinium are the spins alone, without the orbital moments that spin–orbit coupling brings. The real moments on protactinium, and their order, may be quite different, or they may vanish.", "The magnetic order is undecided, since the lowest states are too close to rank with confidence.", "The gap depends on the order: in r²SCAN and on the same k-points, another state, with opposed spins and no net moment, has a gap that is 0.08 eV wider."]}, "run_times": {"this_property": ["Our DFT code, r²SCAN single point with Bader charges (8 atoms, 432 k-points, spin-polarised): 14 s on 4 vCPUs (AMD EPYC)."]}}